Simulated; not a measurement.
{"formula": "La2MnRhSi4", "space_group": "Amm2", "property": "magnetic moments under pressure", "method": {"name": "r²SCAN, from cells of slightly less and more volume with the shape and atoms relaxed, at 0 K", "program": "dft", "known_error": "In our tests of r²SCAN on three strongly magnetic metals, the net moment's fall with pressure was within 12% of the measured one in two of them, but three times too small in YFe₂, and in 29 crystals whose d ln m/d ln V was 1 or more, another meta-GGA found no magnetic order in half, and typically differed by a factor of two in the rest."}, "notes": ["The remaining notes are on the crystal's structure and ground state.", "r²SCAN can give a metal moments that are too large, or that the real one lacks, and can choose the wrong order."], "structure": {"cell": {"a": 4.139, "b": 4.239, "c": 17.456}, "sites": [["La", "2a", 0, 0, 0], ["La", "2b", 0.5, 0, 0.2029], ["Mn", "2a", 0, 0, 0.3501], ["Rh", "2b", 0.5, 0, 0.853], ["Si", "2a", 0, 0, 0.6362], ["Si", "2a", 0, 0, 0.7774], ["Si", "2b", 0.5, 0, 0.4256], ["Si", "2b", 0.5, 0, 0.5655]], "relaxed_in": "r²SCAN", "starting_structure": "a calculated one from the Open Quantum Materials Database"}, "values": {"log_moment_slope_with_log_volume": 0.74, "hydrostatic_bulk_modulus_GPa": 105}, "ground_state": {"method": "r²SCAN", "program": "dft", "energy_above_hull_meV_per_atom": 16, "magnetic_order": "antiferromagnetic"}, "notes_on_the_results": {"notes": ["With 2% less and more volume (steps of 0.02 in ln V), and the shape and atoms relaxed, in the same magnetic order, the pressure changes by +2.19 and −2.00 GPa, which is a bulk modulus of 105 GPa. Each 1% of volume changes a by 0.35%, b by 0.36% and c by 0.29%.", "The integral of the spin density's size, which is 0.54 μB per atom, changes by −1.54% when squeezed and by +1.42% when stretched, so d ln m/d ln V is 0.74."]}, "run_times": {"this_property": ["r²SCAN relaxation in a fixed cell, 7 runs (16 atoms, 294 k-points, spin-polarised): from 44 s to 2.5 min (both of those: 4 steps) on 16 vCPUs, summing to 11 min."]}}